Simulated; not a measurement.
{"formula": "Ba4SbOTe", "space_group": "Cmcm", "property": "electric field gradients and quadrupole couplings", "method": {"name": "r²SCAN+rVV10", "program": "dft", "known_error": "In our tests on 74 crystals, 83 quadrupole couplings of various elements lay typically 10% from the measured ones, and within 25% four times in five, though small ones can be far off."}, "notes": ["The gradients are for atoms at rest. Vzz is the tensor's principal value of largest size. A coupling is the size of eQVzz/h, for the isotope's tabulated quadrupole moment Q (Stone, IAEA, INDC(NDS)-0833, 2021). A site's number counts its element's sites in the structure's order.", "Spin–orbit coupling is left out, which can move the gradients at and beside Sb and Te. In our tests it moved some heavy elements' by next to nothing, and Bi's in Bi₂Se₃ by over half.", "At Ba1, Ba2, Ba3, O and Te, a coarser mesh of k-points may change the gradient by up to a quarter, or by 0.04 × 10²¹ V/m² where it is small."], "caution": "Some of these results are doubtful; see the notes after them.", "structure": {"cell": {"a": 7.323, "b": 18.718, "c": 7.272}, "sites": [["Ba", "4c", 0, 0.0679, 0.25], ["Ba", "4c", 0, 0.4158, 0.25], ["Ba", "8d", 0.25, 0.25, 0], ["Sb", "4c", 0, 0.8863, 0.25], ["O", "4c", 0, 0.2762, 0.25], ["Te", "4c", 0, 0.6114, 0.25]], "relaxed_in": "r²SCAN+rVV10", "starting_structure": "a calculated one from the Alexandria database"}, "values": {"sites": {"Ba1": {"Vzz_1e21_V_per_m2": -5.06, "asymmetry": 0.17, "isotope": "137Ba", "quadrupole_coupling_size_MHz": 28.9, "highest_NQR_line_MHz": 14.5}, "Ba2": {"Vzz_1e21_V_per_m2": 7.81, "asymmetry": 1.0, "isotope": "137Ba", "quadrupole_coupling_size_MHz": 44.6, "highest_NQR_line_MHz": 25.7}, "Ba3": {"Vzz_1e21_V_per_m2": -22.0, "asymmetry": 0.52, "isotope": "137Ba", "quadrupole_coupling_size_MHz": 126, "highest_NQR_line_MHz": 65.6}, "Sb": {"Vzz_1e21_V_per_m2": 4.34, "asymmetry": 0.77, "Vzz_axis": "along c", "isotope": "121Sb", "quadrupole_coupling_size_MHz": 57.0, "highest_NQR_line_MHz": 15.6}, "O": {"Vzz_1e21_V_per_m2": 3.2, "asymmetry": 0.11, "isotope": "17O", "quadrupole_coupling_size_MHz": 1.98, "highest_NQR_line_MHz": 0.593}, "Te": {"Vzz_1e21_V_per_m2": 3.58, "asymmetry": 0.62}}}, "ground_state": {"method": "r²SCAN+rVV10", "program": "dft", "energy_above_hull_meV_per_atom": 66, "magnetic_order": "none"}, "notes_on_the_results": {"notes": ["By Löwdin's projections, Sb's p orbital along the axis of Vzz holds 1.31 electrons, and the two across it 1.32 each on average. These counts move charge from anions to cations, so they compare only between sites with like neighbours, and to about 0.03 electron. In our tests an imbalance of under 0.2 electron followed the gradient poorly.", "Where the asymmetry is near 1, Vzz's sign and axis say little."]}, "run_times": {"this_property": ["r²SCAN+rVV10 single point with electric field gradients, 2 runs (14 atoms): 17 s (200 k-points) and 32 s (420 k-points) on 16 vCPUs (AMD EPYC).", "r²SCAN+rVV10 single point (14 atoms, 200 k-points): 23 s on 16 vCPUs (AMD EPYC).", "Together these used 19 vCPU-minutes."]}}